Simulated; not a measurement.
{"formula": "Ca2ZrPt3Si4", "space_group": "P-4m2", "property": "orbital make-up of the electronic states", "method": {"name": "r²SCAN, with Löwdin's projections of the states", "program": "our DFT code", "known_error": "In our tests on 61 crystals, our DFT code and VASP agreed within 0.05 eV on a centre and 1 point on a share nine times in ten, but another choice of orbitals often changes a share by 10 to 60% of itself, and typically moves a centre by 0.1 eV, or by 0.3 for an early metal's d and 0.7 for a metal's p."}, "notes": ["Our DFT code projects the states on free atoms' orbitals, made orthogonal by Löwdin's method, and our own script averages over energy, so counts and shares are approximate.", "A shell's centre is the mean energy of the middle 80% of its filled states, over all its element's atoms, and its marks are the means around their 10% and 90% points. Its count includes its share of the bonds, so a formally empty shell has one too.", "Energies are from the Fermi level, and states are counted down to −12 eV, or −17 for Zr 4d and Si 3p. A shell may have gaps between its marks, so its centre is a mean and needn't be a level. Weight in a distant band can pull a mark far out, and the centre too.", "Densities of states are of both spins, and are converged to about 5%, except beside narrow peaks and in dips. Those at the Fermi level are averaged over about 0.1 eV, so beside a steep edge they take in its tail.", "The rest of the states lies in shells that aren't named, such as most elements' outer s, or in no orbital, as between the atoms. Most metals' empty p shells aren't projected on, so their neighbours' counts and shares take in part of that weight.", "The empty d shell of Ca is projected on for the shares, and not for the counts.", "The d shell of Ca is wide enough to take in part of the neighbours' states, so its weight at the Fermi level can be too high.", "These states are calculated without spin–orbit coupling, which would split Pt 5d."], "values": {"filled_shells": {"Zr 4d": {"electrons_per_atom": 3.2, "centre_eV": -2.21, "lower_mark_eV": -6.1, "upper_mark_eV": -0.4}, "Pt 5d": {"electrons_per_atom": 9.0, "centre_eV": -4.21, "lower_mark_eV": -6.2, "upper_mark_eV": -2.1}, "Si 3p": {"electrons_per_atom": 3.1, "centre_eV": -3.33, "lower_mark_eV": -6.9, "upper_mark_eV": -0.6}}, "states_at_the_fermi_level_per_eV_per_atom": 0.34, "mean_states_per_eV_per_atom_in_ranges_from_the_fermi_level": {"−1.5 to 0 eV": 0.58, "−0.3 to 0 eV": 0.44, "0 to 0.3 eV": 0.33, "0 to 1.5 eV": 0.38}, "shares_at_the_fermi_level_percent": {"Si 3p": 34, "Zr 4d": 21, "Pt 5d": 20, "Ca 3d": 12, "the rest": 14}, "states_at_the_fermi_level_per_eV_per_atom_of_its_element": {"Ca 3d": 0.2, "Zr 4d": 0.72, "Pt 5d": 0.23, "Si 3p": 0.29}}, "structure": {"cell": {"a": 4.153, "c": 10.721}, "sites": [["Ca", "2g", 0, 0.5, 0.2605], ["Zr", "1a", 0, 0, 0], ["Pt", "1b", 0.5, 0.5, 0], ["Pt", "2g", 0, 0.5, 0.6173], ["Si", "1c", 0.5, 0.5, 0.5], ["Si", "1d", 0, 0, 0.5], ["Si", "2g", 0, 0.5, 0.8454]], "relaxed_in": "r²SCAN", "starting_structure": "a calculated one from the Alexandria database"}, "ground_state": {"method": "r²SCAN", "program": "our DFT code", "energy_above_hull_meV_per_atom": 108, "magnetic_order": "none"}, "notes_on_the_results": {"notes": ["Within 1.5 eV of the Fermi level the density of states, per eV and atom and averaged over about 0.1 eV, is highest (0.79) at −1.30 eV. It stays above half of that from −2.08 to −0.12 eV, which reaches beyond those 1.5 eV. Within 1.5 eV of the Fermi level it is lowest (0.22) at +0.70 eV."]}, "run_times": {"this_property": ["Our DFT code, r²SCAN single point with density of states, 2 runs (10 atoms, 324 k-points, 1,536-point k-mesh for the density of states): 16 to 28 s each on 16 vCPUs (AMD EPYC).", "Of these, the runs added for the analysis of the shells (methods run: r²SCAN) used 7.5 vCPU-minutes.", "Of these, the runs added for the analysis of the Fermi level (methods run: r²SCAN) used 4.3 vCPU-minutes.", "A calculation may also rest on runs that weren't added for it."]}}